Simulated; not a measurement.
{"material": "amorphous La₆₁Si₂₀Hf₁₄Ta₅ oxide", "nominal_atomic_percent": {"Hf": 5.15, "La": 22.43, "O": 63.24, "Si": 7.35, "Ta": 1.84}, "how_its_cells_were_made": "The learned potential PET-MAD-S 1.6 cooled 6 melts of about 99 atoms (starting temperature 3600 to 3900 K) at 78 to 86 K/ps, with its pressure corrected to DFT's, to 45% of their starting temperature, and then to 300 K in a few ps. VASP, in r²SCAN+rVV10 without spin, then relaxed each glass's atoms and volume at 0 K. Springs kept the hot anions from pairing. So fast a quench leaves more disorder than a real glass has, and the composition may really crystallise or unmix.", "cell": "Number 3 of 6. One cell's values scatter about the glass's.", "atoms_in_the_cell": {"Hf": 5, "La": 22, "O": 62, "Si": 7, "Ta": 2}, "structure": {"method": "A learned potential's quench, last relaxed in r²SCAN+rVV10 by our DFT code.", "cubic_cell_side_angstrom": 11.313, "positions_angstrom": {"Hf": [[0.66, 2.45, 1.17], [11.25, 0.75, 3.97], [0.16, 3.36, 5.83], [6.27, 4.99, 5.08], [4.0, 6.18, 3.06]], "La": [[11.19, 4.23, 9.65], [6.19, 11.04, 8.6], [5.06, 7.52, 11.11], [0.47, 7.6, 4.34], [6.35, 2.64, 2.05], [5.32, 8.47, 5.72], [8.9, 9.86, 6.25], [10.2, 0.87, 8.92], [1.03, 6.51, 0.83], [9.68, 4.53, 3.01], [3.04, 2.72, 3.88], [3.92, 1.04, 10.89], [7.75, 1.91, 5.69], [2.8, 2.32, 7.67], [1.72, 10.4, 6.43], [10.77, 9.8, 1.04], [11.27, 7.95, 8.63], [5.74, 4.37, 8.72], [2.84, 6.05, 6.96], [3.0, 9.77, 2.38], [8.53, 7.23, 11.13], [7.81, 7.67, 3.15]], "O": [[9.49, 0.46, 4.81], [5.45, 9.72, 1.56], [6.68, 6.64, 9.44], [6.74, 6.82, 1.2], [8.88, 2.87, 9.44], [8.91, 7.92, 8.78], [6.72, 3.68, 10.89], [2.03, 9.27, 9.15], [10.41, 0.99, 1.95], [4.2, 5.16, 11.22], [0.73, 10.22, 4.21], [5.07, 6.03, 6.39], [1.09, 8.53, 2.13], [8.73, 2.74, 0.91], [6.79, 8.7, 7.57], [9.86, 7.63, 5.82], [9.14, 4.97, 10.92], [9.44, 3.73, 6.09], [5.09, 1.27, 3.71], [2.71, 4.75, 2.08], [0.35, 2.82, 7.81], [10.12, 6.75, 2.56], [3.55, 4.32, 8.32], [4.77, 1.68, 8.9], [1.74, 1.23, 2.52], [7.47, 3.42, 3.84], [8.49, 9.29, 1.5], [2.21, 3.21, 11.23], [1.09, 6.16, 9.88], [7.74, 0.63, 2.05], [8.23, 0.37, 7.68], [7.01, 9.31, 10.54], [4.84, 4.34, 3.75], [7.76, 6.14, 7.18], [4.04, 10.21, 4.52], [10.59, 5.69, 7.76], [2.11, 3.93, 5.8], [6.0, 0.09, 6.0], [2.13, 10.66, 0.22], [6.33, 3.57, 6.5], [0.01, 4.29, 1.23], [4.19, 2.76, 1.32], [8.16, 5.76, 4.65], [6.14, 0.58, 11.18], [10.95, 10.27, 7.39], [3.54, 1.14, 5.73], [2.8, 6.84, 4.4], [5.68, 6.83, 3.93], [3.96, 9.82, 7.39], [3.92, 7.49, 8.75], [2.01, 0.53, 9.13], [11.21, 1.97, 10.81], [10.76, 7.92, 11.12], [3.53, 7.51, 1.64], [8.95, 0.17, 11.16], [11.04, 5.36, 4.99], [11.27, 10.36, 10.11], [7.28, 9.07, 4.78], [11.26, 2.88, 3.77], [4.4, 9.85, 9.96], [0.85, 1.38, 5.63], [1.43, 8.04, 6.58]], "Si": [[4.75, 0.32, 5.0], [3.38, 4.06, 0.71], [3.64, 9.05, 8.78], [8.31, 3.58, 10.77], [8.99, 1.13, 1.13], [1.53, 10.59, 10.02], [7.48, 7.38, 8.24]], "Ta": [[9.48, 5.78, 6.24], [6.98, 10.39, 0.74]]}}, "density": {"method": "The volume that VASP's r²SCAN+rVV10 gave after the learned potential's quench.", "known_error": "It was 4% from the measured density (root mean square) in 45 oxide glasses and dense films.", "g_per_cm3": 6.31}, "thermal_conductivity": {"method": "Calculated by the harmonic theory of Allen and Feldman, in r²SCAN+rVV10 without spin, by our plane-wave PAW DFT code. That relaxed the cell's atoms again at its volume, to 0.003 eV/Å, and found its force constants by perturbation theory, at 500 eV and Γ. They were interpolated to 4×4×4 wavevectors, with the long-ranged forces of the Born charges. A mode's diffusivity sums its couplings to the others by the heat flux, and we gave that sum's delta function a Gaussian's standard deviation of 0.96 meV, which is four spacings of the lower half of the modes. The modes have Bose–Einstein statistics, and the structure is frozen at every temperature. Anharmonicity, the long free paths of sound waves, any electrons' heat and a film's interfaces are left out.", "known_error": "It usually reads low, and it failed its check on films. For about 55 bulk oxide glasses at room temperature, it gave a median 0.8 of the measured value, and 0.65 to 1.1 for eight in ten. About a quarter of those were measured as diffusivities, which we multiplied by our own heat capacities. For 19 oxide and nitride films the median was 0.8 too, but that range was 0.5 to 1.6, and it predicted the changes between one laboratory's films no better than assuming none. In–Zn and In–Ga–Zn oxides read 0.45 to 0.75, and no oxide of Hf or Zr could be checked. Other temperatures are nearly unchecked, and the cold values can be much lower still, as Si₃N₄'s was at 100 K.", "at_300_k_w_per_m_k": 0.673, "along_x_y_and_z_at_300_k_w_per_m_k": [0.672, 0.677, 0.669], "by_temperature_w_per_m_k": {"100 K": 0.382, "150 K": 0.5, "200 K": 0.58, "250 K": 0.635, "300 K": 0.673, "400 K": 0.718, "500 K": 0.743, "600 K": 0.758}}, "dielectric_response": {"method": "Perturbation theory in r²SCAN+rVV10 by our DFT code, on a shifted 2×2×2 mesh, with the ions' part from the harmonic modes at Γ. One soft mode can dominate that part in a cell.", "known_error": "These weren't themselves checked against measurements. In 356 oxide cells both constants were a median 2% above those of a method in VASP, whose static constant erred by about 25% against measured oxides. That one was 1.6 to 1.8 times too high for five of nine films with much La or Zr, and only 0.4 to 0.6 of the four highest measured constants, those of Nb₂O₅, SrTa₂O₆, LaLuO₃ and a bismuth borate.", "electronic_dielectric_constant": 3.93, "static_dielectric_constant": 20.9, "mean_born_charges_e": {"Hf": 4.54, "La": 4.14, "O": -2.37, "Si": 3.18, "Ta": 5.55}}, "run_times": ["r²SCAN+rVV10 relaxation, perturbation theory with a field and Allen–Feldman sums in our DFT code (98 atoms): 593 s on 16 vCPUs (AMD EPYC)."]}